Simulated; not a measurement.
{"material": "amorphous Al₆₅Y₂₇Si₈ oxynitride with 11% N", "family": "amorphous high-κ oxides", "design": {"base": "Al", "second": "Y", "second_percent": 27, "third": "Si", "third_percent": 8, "fourth": null, "fourth_percent": 0, "nitrogen": 11}, "nominal_atomic_percent": {"Al": 26.43, "N": 6.53, "O": 52.82, "Si": 3.25, "Y": 10.98}, "method": "One cell of this glass, which learned potentials quenched from the melt and DFT then relaxed. One cell's values scatter about the glass's. Springs kept the hot anions from pairing. So fast a quench leaves more disorder than a real glass has, and the composition may really crystallise or unmix. VASP then calculated the cells in r²SCAN+rVV10 at one k-point, without spin. A cell counts as relaxed if no force is over 0.15 eV/Å. A learned potential proposes how the ions follow a strain or a field, and directions in which it slides are pinned. That can leave one cell's modulus a fifth too high. The moduli are Voigt's averages, an upper bound. Neighbours are counted within 1.32 times the cation's usual distance to its three nearest anions, and their means are over the cations. The mean bond length averages each kind of bond's median. The formation energy is from the elements' crystals and molecules, whose runs had their own cutoff and k-meshes, with no correction. The electrons' responses are plain r²SCAN's. The spectrum is of independent electrons on a finer mesh, with the empty bands raised by HSE06's shift. Tauc's line is fitted where α is 30,000 to 200,000 per cm, and no gap is given where it ends well below the cells' lowest transitions. The index is at 633 nm, from ε∞ in a finite field, with that spectrum's dispersion.", "check_against_measurements": {"summary": "Against measurements on dense films and bulk glasses of oxides and oxynitrides, this method's mean error, and its root-mean-square error in a change, were: density 1% low and 5% (45 cases); Young's modulus 18% low and 21% (29 cases); index 1% high and 3% (34 cases); dielectric constant κ 3% low and 37% (76 cases); Tauc gap 13% low and 23% (31 cases, and 1 with no value). Over amorphous materials of all sorts, they were 1% high and 2% for 50 bond lengths, and 1% high and 13% for 53 coordination numbers. No formation energy or thermal conductivity was compared.", "properties": {"density": {"bar": "met", "least_change_taken_as_resolved": "12%"}, "Young's modulus": {"bar": "missed, with an error in a change of 21% (23% among films), against a bar of 11% and 64% for predicting no change", "least_change_taken_as_resolved": "26%"}, "refractive index": {"bar": "missed, with an error in a change of 4.1% among films, against a bar of 3.5% and 19% for predicting no change", "least_change_taken_as_resolved": "7%"}, "dielectric constant κ": {"bar": "missed, with an error in a change of 37% (45% among films), against a bar of 15% and 90% for predicting no change", "least_change_taken_as_resolved": "57%"}, "Tauc gap": {"bar": "missed, with an error in a change of 23%, against a bar of 9% and 39% for predicting no change", "least_change_taken_as_resolved": "26%"}, "mean bond length": {"bar": "missed, with an error in a change of 2.7% among films, against a bar of 2% and 22% for predicting no change", "least_change_taken_as_resolved": "4%"}, "mean coordination number": {"bar": "missed, with an error in a change of 13% (15% among films), against a bar of 10% and 69% for predicting no change", "least_change_taken_as_resolved": "17%"}}}, "atoms_in_the_cell": {"Al": 26, "N": 7, "O": 51, "Si": 3, "Y": 11}, "density_g_per_cm3": 3.981, "youngs_modulus_gpa": 173.082, "mean_coordination": 5.175, "mean_bond_length_angstrom": 1.997, "formation_energy_ev_per_atom": -3.154, "bulk_modulus_gpa": 132.955, "shear_modulus_gpa": 67.45, "failures": [], "structure_from_the_learned_potential": {"cubic_cell_side_angstrom": 10.4, "positions_angstrom": {"Al": [[0.798, 1.266, 0.383], [2.541, 5.861, 9.054], [2.877, 8.75, 4.337], [1.337, 4.494, 1.332], [7.032, 6.208, 8.753], [6.374, 2.259, 3.798], [3.327, 2.547, 0.961], [8.581, 1.176, 2.157], [8.283, 8.575, 3.124], [9.301, 8.49, 8.55], [2.102, 6.62, 5.903], [9.203, 2.012, 5.039], [7.716, 0.738, 9.541], [5.292, 4.69, 0.212], [3.425, 3.839, 3.845], [3.571, 3.317, 8.481], [0.935, 9.649, 2.171], [6.771, 5.907, 2.453], [0.56, 3.58, 9.253], [4.226, 10.362, 2.569], [4.444, 0.497, 9.01], [1.514, 1.56, 3.526], [1.46, 9.234, 9.184], [0.225, 6.883, 3.36], [8.3, 3.82, 0.324], [9.171, 3.91, 2.994]], "N": [[7.825, 2.008, 0.593], [4.878, 3.232, 7.257], [5.616, 1.214, 2.492], [0.205, 9.839, 7.896], [8.248, 1.174, 7.854], [8.19, 2.411, 3.483], [5.928, 0.518, 10.063]], "O": [[1.866, 3.668, 8.001], [7.727, 7.295, 1.953], [2.851, 5.075, 5.014], [0.159, 1.794, 6.494], [5.124, 3.032, 0.777], [0.005, 1.018, 1.955], [2.604, 8.424, 6.166], [6.419, 1.5, 5.408], [1.279, 6.131, 2.017], [3.162, 6.137, 7.374], [1.124, 10.293, 3.984], [2.915, 3.974, 2.151], [7.026, 5.466, 7.148], [9.952, 4.112, 1.362], [1.505, 7.46, 4.386], [8.944, 0.233, 5.157], [9.207, 3.96, 9.155], [1.145, 5.189, 9.982], [5.13, 3.59, 4.234], [2.648, 2.435, 4.648], [0.175, 1.75, 9.195], [5.52, 7.58, 6.169], [3.515, 1.914, 9.576], [5.294, 5.902, 1.472], [8.395, 9.536, 9.708], [3.971, 10.176, 4.347], [8.441, 6.974, 9.371], [0.429, 7.791, 9.289], [3.804, 4.691, 9.65], [7.662, 4.535, 1.917], [6.816, 4.647, 9.722], [6.476, 6.16, 4.211], [3.084, 9.798, 8.836], [8.849, 3.652, 5.932], [5.806, 7.372, 9.167], [2.56, 8.993, 2.516], [4.244, 7.508, 3.896], [6.779, 8.782, 4.224], [0.242, 2.792, 3.961], [0.51, 5.943, 6.389], [9.684, 5.392, 3.8], [8.621, 8.215, 6.912], [1.235, 9.988, 0.373], [1.567, 2.882, 0.42], [4.861, 9.025, 1.531], [8.038, 9.939, 2.089], [10.224, 8.255, 2.145], [9.3, 7.803, 4.372], [5.12, 10.365, 7.406], [2.787, 1.251, 2.106], [2.981, 7.358, 9.815]], "Si": [[5.714, 7.619, 4.569], [6.106, 1.649, 0.954], [9.965, 0.994, 7.813]], "Y": [[6.683, 8.664, 0.446], [7.189, 9.951, 6.263], [4.98, 5.12, 6.079], [0.965, 3.806, 5.899], [4.355, 1.409, 5.854], [9.963, 6.716, 0.481], [4.172, 8.174, 7.854], [0.137, 9.202, 5.684], [8.755, 6.114, 5.791], [3.493, 7.314, 1.553], [7.381, 3.244, 7.545]]}}, "structure_relaxed_by_dft": {"cubic_cell_side_angstrom": 10.376, "positions_angstrom": {"Al": [[0.838, 1.226, 0.359], [2.488, 5.896, 9.017], [2.863, 8.737, 4.318], [1.338, 4.49, 1.338], [6.968, 6.158, 8.74], [6.381, 2.272, 3.797], [3.314, 2.55, 0.964], [8.584, 1.159, 2.135], [8.288, 8.552, 3.105], [9.265, 8.472, 8.547], [2.101, 6.605, 5.882], [9.212, 1.979, 5.016], [7.697, 0.753, 9.507], [5.256, 4.693, 0.222], [3.431, 3.849, 3.839], [3.533, 3.355, 8.468], [0.932, 9.608, 2.16], [6.749, 5.881, 2.462], [0.547, 3.574, 9.253], [4.222, 10.327, 2.556], [4.431, 0.537, 8.98], [1.536, 1.543, 3.508], [1.527, 9.068, 9.208], [0.23, 6.858, 3.354], [8.262, 3.808, 0.317], [9.167, 3.887, 2.99]], "N": [[7.809, 2.005, 0.59], [4.835, 3.251, 7.238], [5.615, 1.212, 2.504], [0.231, 9.772, 7.906], [8.262, 1.163, 7.819], [8.188, 2.386, 3.463], [5.909, 0.531, 10.038]], "O": [[1.834, 3.68, 7.984], [7.706, 7.264, 1.957], [2.84, 5.082, 4.993], [0.192, 1.75, 6.462], [5.106, 3.035, 0.794], [0.03, 0.987, 1.937], [2.604, 8.403, 6.151], [6.447, 1.573, 5.447], [1.287, 6.134, 2.011], [3.16, 6.135, 7.357], [1.158, 10.247, 3.981], [2.904, 3.966, 2.152], [6.997, 5.428, 7.132], [9.938, 4.106, 1.368], [1.503, 7.448, 4.375], [8.939, 0.205, 5.12], [9.191, 3.996, 9.161], [1.148, 5.184, 9.976], [5.137, 3.603, 4.226], [2.657, 2.438, 4.628], [0.181, 1.745, 9.176], [5.537, 7.593, 6.156], [3.511, 1.953, 9.563], [5.263, 5.886, 1.5], [8.359, 9.531, 9.673], [3.982, 10.151, 4.341], [8.314, 7.002, 9.397], [0.348, 7.715, 9.294], [3.76, 4.74, 9.651], [7.654, 4.523, 1.915], [6.776, 4.62, 9.716], [6.479, 6.15, 4.215], [3.072, 9.836, 8.774], [8.861, 3.626, 5.905], [5.689, 7.273, 9.168], [2.57, 8.97, 2.5], [4.238, 7.489, 3.885], [6.777, 8.775, 4.189], [0.259, 2.765, 3.933], [0.511, 5.948, 6.388], [9.688, 5.363, 3.805], [8.592, 8.18, 6.909], [1.252, 9.918, 0.371], [1.556, 2.872, 0.425], [4.859, 8.995, 1.51], [8.024, 9.909, 2.062], [10.176, 8.224, 2.15], [9.275, 7.77, 4.372], [5.144, 10.365, 7.388], [2.796, 1.239, 2.099], [2.824, 7.475, 9.719]], "Si": [[5.715, 7.616, 4.55], [6.095, 1.649, 0.96], [9.982, 0.958, 7.798]], "Y": [[6.687, 8.615, 0.423], [7.19, 9.925, 6.24], [4.953, 5.146, 6.073], [0.949, 3.798, 5.875], [4.348, 1.418, 5.838], [9.864, 6.636, 0.495], [4.173, 8.211, 7.805], [0.157, 9.15, 5.692], [8.73, 6.099, 5.793], [3.48, 7.308, 1.514], [7.31, 3.172, 7.434]]}}, "run_times": ["melt and quench on the learned potential PET-MAD-S 1.6 (with VASP's single points, to correct its pressure), 6 runs (98 to 101 atoms): 5,494 to 8,224 s each on 4 vCPUs (AMD EPYC).", "r²SCAN+rVV10 relaxation in VASP, 6 runs (98 to 101 atoms): 185 to 381 s each on 16 vCPUs (AMD EPYC, Intel Xeon).", "r²SCAN response to a field in VASP, 4 runs (98 to 101 atoms): 1,106 to 2,168 s each on 16 vCPUs (AMD EPYC, Intel Xeon).", "r²SCAN+rVV10 force constants in VASP, 4 runs (98 to 101 atoms): 488 to 614 s each on 16 vCPUs (AMD EPYC).", "r²SCAN+rVV10 elastic constants in VASP, 6 runs (98 to 101 atoms): 648 to 1,317 s each on 16 vCPUs (AMD EPYC, Intel Xeon).", "HSE06 levels in VASP, 4 runs (98 to 101 atoms): 112 to 220 s each on 16 vCPUs (AMD EPYC, Intel Xeon).", "r²SCAN optical spectrum in VASP, 4 runs (98 to 101 atoms): 384 to 833 s each on 16 vCPUs (AMD EPYC, Intel Xeon)."]}